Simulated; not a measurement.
{"formula": "Cu2CdSiS4", "space_group": "Pmn2_1", "property": "the gap and the moments in a hybrid functional", "method": {"name": "a hybrid functional, starting from the crystal as relaxed in r²SCAN", "program": "dft", "settings": {"hybrid": "r2SCAN0"}, "run_in": "r²SCAN0", "as_run": ["The DFT code calculated the crystal as relaxed in r²SCAN, with no atom moved, in r²SCAN0, which has 25% exact exchange at every range, with the rest of exchange and correlation from r²SCAN."], "in_general": "Bands and any moments are made self-consistent in the hybrid from the ground state's magnetic order, with atoms held and without spin–orbit coupling. The less a crystal screens, the more exact exchange it needs. In our tests against 125 nonmagnetic solids' measured gaps, HSE06 was mostly nearer where PBE0 gave under 5 eV, which averaged 0.5 too wide. PBE0 was nearer above. Beyond 6.5 eV both fell short. The DFT code gives the levels and the moments, and our own scripts find the band edges among them."}, "notes": ["The DFT code calculated the crystal as relaxed in r²SCAN, with no atom moved, in r²SCAN0, which has 25% exact exchange at every range, with the rest of exchange and correlation from r²SCAN."], "values": {"band_gap_by_r²SCAN0_in_eV": 3.27}, "structure": {"cell": {"a": 7.611, "b": 6.44, "c": 6.239}, "sites": [["Cu", "4b", 0.2484, 0.1752, 0], ["Cd", "2a", 0, 0.3468, 0.4969], ["Si", "2a", 0, 0.6809, 0.9934], ["S", "2a", 0, 0.359, 0.9042], ["S", "2a", 0, 0.7086, 0.3361], ["S", "4b", 0.2238, 0.8405, 0.8653]], "relaxed_in": "r²SCAN", "starting_structure": "a calculated one from the Materials Project"}, "notes_on_the_results": {"notes": ["Band gap (r²SCAN0): 3.27 eV, direct, at Γ. r²SCAN's own gap is 1.44 eV, and direct."]}, "run_times": {"this_calculation": ["r²SCAN0 single point with band energies (16 atoms, 54 k-points, bands at 4 k-points): 75 s on 16 vCPUs (Intel Xeon)."]}}